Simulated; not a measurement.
{"formula": "BiCr(SeO3)3", "space_group": "P2_12_12_1", "property": "orbital make-up of the electronic states", "method": {"name": "r²SCAN+U (U = 1 eV on Cr), with Löwdin's projections of the states", "program": "our DFT code", "known_error": "In our tests on eleven compounds of Cr to Ni, VASP's U, which acts on other orbitals than our DFT code's, gave the d states 1 to 9 points more of the valence edge, in one made the lowest empty state another band's, and moved the d states' centre up by up to 0.4 eV and the anion's p down by up to 0.6 in the five where those were compared, while another choice of orbitals often changes a share by 10 to 60% of itself."}, "notes": ["Our DFT code projects the states on free atoms' orbitals, made orthogonal by Löwdin's method, and our own script averages over energy, so counts and shares are approximate.", "A shell's centre is the mean energy of the middle 80% of its filled states, over all its element's atoms, and its marks are the means around their 10% and 90% points. Its count includes its share of the bonds, so a formally empty shell has one too.", "What a shell has below the lowest energy that is counted, as in the 2s bands of N, O and F, is left out, so its count can be short.", "Energies are from the valence-band top, and states are counted down to −12 eV, or −17 for Bi 6s. A shell may have gaps between its marks, so its centre is a mean and needn't be a level. Weight in a distant band can pull a mark far out, and the centre too.", "The U lowers the filled states of the shell that it acts on and raises the empty ones, so these figures depend on its size.", "The shares of the highest filled and the lowest empty state are means over any states that are degenerate with them. Those within 0.3 eV can differ, since a flatter band nearby can outweigh that state.", "The rest of the states lies in shells that aren't named, such as most elements' outer s, or in no orbital, as between the atoms. Most metals' empty p shells aren't projected on, so their neighbours' counts and shares take in part of that weight.", "These states are calculated without spin–orbit coupling, which would split Bi 6p and Se 4p.", "The remaining notes are on the crystal's structure and ground state.", "In our tests on oxides, the gap in r²SCAN with a U missed measured ones by 0.5 eV on average, and was about as often too wide as too narrow.", "With spin–orbit coupling a gap in r²SCAN+U is usually too narrow, so it needn't be nearer the real one than the gap without.", "r²SCAN+U can choose the wrong magnetic order, or give one to a crystal that really has none."], "caution": "The crystal's structure or ground state is in some doubt; see the notes after the results.", "structure": {"cell": {"a": 7.537, "b": 8.677, "c": 12.748}, "sites": [["Bi", "4a", 0.2163, 0.2074, 0.4701], ["Cr", "4a", 0.2477, 0.775, 0.6719], ["Se", "4a", 0.0671, 0.4482, 0.6785], ["Se", "4a", 0.0741, 0.9019, 0.2238], ["Se", "4a", 0.0906, 0.4033, 0.956], ["O", "4a", 0.0373, 0.6407, 0.6724], ["O", "4a", 0.0428, 0.396, 0.5477], ["O", "4a", 0.0521, 0.0776, 0.1672], ["O", "4a", 0.0845, 0.6028, 0.9538], ["O", "4a", 0.1219, 0.3769, 0.0858], ["O", "4a", 0.1349, 0.8857, 0.5525], ["O", "4a", 0.1418, 0.3392, 0.2936], ["O", "4a", 0.1455, 0.9019, 0.7858], ["O", "4a", 0.171, 0.7903, 0.1292]], "relaxed_in": "r²SCAN+U (U = 1 eV on Cr)", "starting_structure": "a guess, made by putting other elements into another crystal's structure, and relaxing or resizing it with learned potentials"}, "values": {"filled_shells": {"Bi 6s": {"electrons_per_atom": 1.8, "centre_eV": -8.72, "lower_mark_eV": -12.1, "upper_mark_eV": -2.0}, "Bi 6p": {"electrons_per_atom": 1.3, "centre_eV": -4.36, "lower_mark_eV": -7.5, "upper_mark_eV": -1.7}, "Cr 3d": {"electrons_per_atom": 4.0, "centre_eV": -2.12, "lower_mark_eV": -5.7, "upper_mark_eV": -0.2}, "Se 4p": {"electrons_per_atom": 2.1, "centre_eV": -5.35, "lower_mark_eV": -7.0, "upper_mark_eV": -1.6}, "O 2p": {"electrons_per_atom": 4.9, "centre_eV": -3.33, "lower_mark_eV": -6.8, "upper_mark_eV": -1.2}}, "shares_within_0.3_eV_of_the_valence_band_top_percent": {"Cr 3d": 46, "O 2p": 43, "Se 4p": 4, "Bi 6p": 1, "Bi 6s": 1, "the rest": 5}, "shares_within_0.3_eV_of_the_conduction_band_bottom_percent": {"Cr 3d": 54, "O 2p": 14, "Bi 6p": 10, "Se 4p": 8, "the rest": 14}, "shares_of_the_highest_filled_state_percent": {"O 2p": 47, "Cr 3d": 44, "Se 4p": 4, "the rest": 5}, "shares_of_the_lowest_empty_state_percent": {"Cr 3d": 49, "Bi 6p": 15, "O 2p": 10, "Se 4p": 10, "the rest": 15}}, "ground_state": {"method": "r²SCAN+U", "program": "our DFT code", "energy_above_hull_meV_per_atom": 0, "magnetic_order": "antiferromagnetic", "kind_of_order_is_decided_in_this_method": false}, "notes_on_the_results": {"notes": ["The remaining notes are on the crystal's structure and ground state.", "The magnetic order is undecided, since the lowest states are too close to rank with confidence.", "The gap depends on the order: in r²SCAN+U and on the same k-points, another state, with a net moment of 3.0 μB per formula unit, has a gap that is 0.23 eV narrower.", "The ground state's band edges weren't searched for again with spin–orbit coupling, so its gap with that may be too wide."]}, "run_times": {"this_property": ["Our DFT code, r²SCAN+U single point with density of states (56 atoms, 36 k-points, 280-point k-mesh for the density of states, spin-polarised): 34 min on 16 vCPUs (Intel Xeon)."]}}